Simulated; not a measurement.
{"formula": "Yb5Pb3", "space_group": "P6_3/mcm", "property": "Bader charges", "method": {"name": "r²SCAN, with Bader's analysis of the density", "program": "our DFT code", "known_error": "In our tests on over 100 crystals, our DFT code's and VASP's mean charges of an element differed by 0.01 e in the median, and by about 0.3 e at most, in perchlorates, where our DFT code's match a calculation with all the electrons."}, "notes": ["A Bader charge is not an oxidation state: in a salt it's usually smaller, and in an alloy it also counts how the atoms share the space.", "Our own script averages the atoms' charges, and gives any maximum of the density on a bond between two like atoms of a non-metal or metalloid to those atoms.", "Electrons between the atoms, as in an electride, count as an atom's unless the density has a maximum there.", "The values leave out spin–orbit coupling.", "The remaining notes are on the crystal's structure and ground state.", "r²SCAN binds trivalent Yb too weakly, by about 0.6 eV for each Yb atom beyond its usual error, and divalent YbCl₂ by 0.4, in our tests against measurement. It also puts Yb's filled 4f levels too high, which narrows the gap of a compound of divalent Yb or closes it."], "caution": "The crystal's structure or ground state is in some doubt; see the notes after the results.", "structure": {"cell": {"a": 9.199, "c": 6.812}, "sites": [["Yb", "4d", "1/3", "2/3", 0], ["Yb", "6g", 0.2742, 0, 0.25], ["Pb", "6g", 0.6223, 0, 0.25]], "relaxed_in": "r²SCAN", "starting_structure": "a measured one from the Crystallography Open Database"}, "values": {"mean_charges_e": {"Yb": 1.27, "Pb": -2.11}, "mean_basin_volumes_Å3": {"Yb": 21.0, "Pb": 48.3}}, "ground_state": {"method": "r²SCAN", "program": "our DFT code", "energy_above_hull_meV_per_atom": 0, "magnetic_order": "ferromagnetic", "kind_of_order_is_decided_in_this_method": false}, "notes_on_the_results": {"notes": ["The remaining notes are on the crystal's structure and ground state.", "Learned potentials relaxed some other structures of this formula and put them higher, and DFT didn't calculate them, so one may still be lower.", "The magnetic order is undecided, since the lowest states are too close to rank with confidence. DFT often gives a metal weak moments that the real one lacks, so this one's may not be real.", "Spin–orbit coupling takes the ground state's density of states at the Fermi level from 2.32 to 5.83 per eV per atom. So large a change may come from a sharp peak, and is then unreliable."]}, "run_times": {"this_property": ["Our DFT code, r²SCAN single point with Bader charges (16 atoms, 288 k-points, spin-polarised): 8.1 min on 32 vCPUs (AMD EPYC)."]}}